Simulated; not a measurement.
{"formula": "Li2MgPuS4", "space_group": "P2/m", "property": "band gap", "method": {"name": "HSE06, without phonons or spin–orbit coupling", "program": "dft", "known_error": "We have no test on such magnets, and in our tests on four magnetic dioxides of actinides HSE06 missed the measured gap by 0.3 eV on average."}, "notes": ["Whether the gap is direct is judged in the zone of the magnetic cell, which is twice as large as the crystal's primitive cell and folds its bands.", "Spin–orbit coupling, which is left out, splits a partly filled f shell, and may change this gap markedly.", "The remaining notes are on the crystal's structure and ground state.", "A partly filled 5f shell has several states in r²SCAN, and a calculation can end in one that is up to 0.1 eV per atom above the lowest, with another gap and another ranking of the magnetic orders.", "r²SCAN puts the filled 5f levels of plutonium too high and the empty ones too low, so the real gap may be much wider than r²SCAN's.", "r²SCAN can choose the wrong magnetic order, or give one to a crystal that really has none."], "caution": "The crystal's structure or ground state is in some doubt; see the notes after the results.", "structure": {"cell": {"a": 6.478, "b": 3.866, "c": 6.48, "beta": 108.87}, "sites": [["Li", "1a", 0, 0, 0], ["Li", "1e", 0.5, 0.5, 0], ["Mg", "1f", 0, 0.5, 0.5], ["Pu", "1g", 0.5, 0, 0.5], ["S", "2m", 0.2411, 0, 0.7409], ["S", "2n", 0.2484, 0.5, 0.251]], "relaxed_in": "r²SCAN", "starting_structure": "a calculated one from the Alexandria database"}, "values": {"band_gap_eV": 1.83, "gap_type": "indirect", "least_direct_gap_eV": 1.88, "band_gap_with_spin_orbit_eV": null}, "ground_state": {"method": "r²SCAN", "program": "dft", "energy_above_hull_meV_per_atom": 12, "band_gap_eV": 0.97, "band_gap_with_spin_orbit_eV": 0.84, "magnetic_order": "antiferromagnetic"}, "notes_on_the_results": {"notes": ["HSE06 with spin–orbit coupling isn't set up here for magnets. The change that the coupling makes in r²SCAN would leave a gap of 1.71 eV, but what it does to this partly filled shell there needn't hold in HSE06.", "The remaining notes are on the crystal's structure and ground state.", "The ground state's moments on plutonium are the spins alone, without the orbital moments that spin–orbit coupling brings. The real moments on plutonium, and their order, may be quite different, or they may vanish."]}, "run_times": {"this_property": ["HSE06 single point with band energies, 2 runs (16 atoms, 24 k-points, bands at 8 k-points, spin-polarised): 3.4 to 5.1 min each on 16 vCPUs.", "PBEsol+U single point, 2 runs (16 atoms, 8 k-points, spin-polarised): 11 to 16 s each on 4 vCPUs (Intel Xeon).", "PBEsol+U search for the lowest filling of the orbitals (16 atoms, 8 k-points, spin-polarised, light settings): 42 s on 4 vCPUs (Intel Xeon).", "Together these used 2.3 vCPU-hours."]}}